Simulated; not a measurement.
{"formula": "RbNa2Si17", "space_group": "Fd-3m", "property": "plasma frequency and Fermi velocity", "method": {"name": "r²SCAN", "program": "The DFT code and BoltzTraP2 26.3.1", "known_error": "In our tests on 28 metals, its plasma frequencies missed the measured ones by 13% in the median and were mostly too high, most of all in the magnets Fe and FeSn, at 1.7 and 2.6 times the measured."}, "notes": ["BoltzTraP2 interpolated the bands from 1330 irreducible k-points. The sums over the Fermi surface are at 300 K, without spin–orbit coupling. The plasma frequency is Drude's, unscreened. All electrons are taken to have one mean free path λ, which isn't calculated. Correlations that make electrons heavier are left out."], "values": {"plasma_frequency_eV": 2.43, "rms_fermi_velocity_1e5_m_per_s": 3.97, "resistivity_times_mean_free_path_1e-16_ohm_m2": 35.8}, "structure": {"origin_choice": 2, "cell": {"a": 14.747}, "sites": [["Rb", "8a", 0.125, 0.125, 0.125], ["Na", "16d", 0.5, 0.5, 0.5], ["Si", "8b", 0.375, 0.375, 0.375], ["Si", "32e", 0.2826, 0.2826, 0.2826], ["Si", "96g", 0.0676, 0.0676, 0.8704]], "relaxed_in": "r²SCAN", "starting_structure": "a measured one from the Crystallography Open Database"}, "ground_state": {"method": "r²SCAN", "program": "dft", "energy_above_hull_meV_per_atom": 0, "magnetic_order": "none"}, "notes_on_the_results": {"notes": ["On their own k-mesh, these sums have 0.29 states per eV and atom at the Fermi level.", "The remaining notes are on the crystal's structure and ground state.", "The ground state's Fermi level lies about 0.9 eV above a gap of about 1.0 eV, with 6 electrons between them for every 40 atoms."]}, "run_times": {"this_property": ["r²SCAN single point with band energies, 14 runs (40 atoms, 4×4×4 k-mesh): from 13 s (bands at 10 k-points) to 2.5 min (bands at 665 k-points) on 16 vCPUs (AMD EPYC), summing to 17 min.", "BoltzTraP2, band interpolation and Boltzmann transport, 7 runs (40 atoms, 8 bands): from 3 s (35 irreducible k-points) to 45 s (1,330 irreducible k-points) on 4 vCPUs (AMD EPYC), summing to 80 s.", "Together these used 4.7 vCPU-hours."]}}